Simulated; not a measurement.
{"fragment": "CF2CCHC(CF2)O", "formula": "C5HOF4", "face": "θ-CuAl₂(101)", "about": "Part of a network of reactions for the thermal atomic layer deposition of CuAl2 on itself. The slab was cut from the crystal at rev-vdW-DF2's lattice (a = 6.044, c = 4.870 Å), and is 6.3 Å thick, with its lowest 42% of atoms held and Al and Cu outermost. In rev-vdW-DF2 its surface energy is 20% above that of the lowest face that was tried, (001), at chemical potentials midway between those of the film's equilibria with its two neighbouring solids. In rev-vdW-DF2's tests of this slab with Cl, CO and an adatom, a finer k-mesh than the energies' moved an energy of adsorption by up to 0.03 eV (2.5%), a wider cell (where the site was the same) by 0.01 eV (1.1%), and more held layers by 0.11 eV (10.4%), where the percentages are of those energies' mean size. By rev-vdW-DF2's static energies this ending would take up more Al even at the film's Al-poor limit, so a lone fragment here binds to a face that would probably be partly covered. The film is taken to be this form of the crystal, though it may grow in another, or be amorphous.", "method": "Plane-wave PAW DFT. rev-vdW-DF2 made the structures and vibrations, from starts that learned potentials proposed, and r²SCAN+rVV10, optB88-vdW and RPBE are single points on those structures. optB88-vdW is close kin to rev-vdW-DF2, so their agreement shows little, and RPBE has no dispersion, so it binds large fragments too weakly. A star marks what is adsorbed. Each fragment is alone in its cell on a clean face, where a film that grows is crowded and rough. Energies are electronic, with no zero-point energy unless they say so. The slab is Al64Cu32, with its lowest 40 atoms held, in a cell of 1.88 nm² by 22.5 Å, with a dipole correction. Its k-mesh is 2×2 shifted for structures and 2×2 shifted for energies, which are extrapolated from a Gaussian smearing of 0.2 eV. Each energy had a search for lower electronic states. rev-vdW-DF2's also tested for a magnet, and the other methods have spin only where it found one. Free molecules and solids were relaxed in rev-vdW-DF2 too, in cells and meshes of their own, and each method has one cutoff for them and the slab. Atoms count as bonded within 1.22 times the sum of their covalent radii plus 0.1 Å, and hollows of different stacking aren't told apart. Wavenumbers are with the slab held still, so by the reduced mass the stretch of a bond to one of its atoms is too low, by up to about half where that atom is much the lighter.", "search": "The learned potential PET-MAD relaxed 112 starts, which were made by docking it at random sites. It then tried 96 changes to the lowest. Another learned potential relaxed 144 more starts. DFT relaxed 4 of the proposed structures.", "known_errors": ["Against 9 binding energies of H, O and small molecules on Ru, Rh and Ir, derived from measurements, the mean absolute error was 0.33 eV (29% of the mean size) in rev-vdW-DF2, 0.49 (43%) in r²SCAN+rVV10, 0.33 (29%) in optB88-vdW and 0.29 (25%) in RPBE. In rev-vdW-DF2, all of them were too strong. RPBE's error is mostly that of NH₃ and two alkanes, which it binds too weakly or not at all. In rev-vdW-DF2, 7 differences between them of over 0.2 eV (0.61 on average) were 25% off, and 100% had the right sign. So rev-vdW-DF2 missed our pass mark (0.2 eV and 25%, with differences under 50% off and 85% right in sign). Trends between faces are barely tested. No measured case had a halogen, a precursor or a large ligand, or was on Mo or a compound.", "A random 75 early fragments were searched again, about three times as hard and from another seed. In rev-vdW-DF2 that found a state over 0.1 eV lower (3% of a mean formation energy) in 6 of them, by at most 0.8 eV. The larger ones among them had had about 50 to 65 starts on PET-MAD, where later ones have 112."], "first_starts_that_became_something_else_on_PET-MAD": {"CFCCHC(CF2)O* + F*": 25, "CF2CCHC(CF)O* + F*": 16, "CFCCHC(CF)O* + 2 F*": 12, "CCCHC(CF2)O* + 2 F*": 3, "others": 8}, "formation_energy_eV": {"reaction": "H2O(g) + 5 CH4(g) + 4 HF(g) → CF2CCHC(CF2)O* + 12.5 H2(g)", "rev-vdW-DF2": 8.37, "r²SCAN+rVV10": 9.13, "optB88-vdW": 7.98, "RPBE": 10.8, "range": "2.82 eV, 31% of their mean size (1.15 eV without RPBE)", "signs": "agree"}, "in_rev-vdW-DF2": {"bonded": "O to 2 Al; C to 1 Al (×2)", "bonds_to_the_slab_Å": {"O1–Al(s)": [1.95, 1.96], "C5–Al(s)": [2.0], "C9–Al(s)": [2.13]}, "own_bonds_Å": {"O1–C2": 1.38, "C2–C3": 1.36, "C3–C5": 1.47, "C5–C6": 1.35, "C6–F7": 1.33, "C6–F8": 1.33, "C2–C9": 1.5, "C9–F10": 1.4, "C9–F11": 1.39}, "bader_charge_e": -2.35, "bader_charges_e": {"O1": -1.43, "C2": 0.46, "C3": -0.01, "C5": -0.52, "C6": 1.07, "F7": -0.63, "F8": -0.66, "C9": 0.57, "F10": -0.62, "F11": -0.65}, "work_function_eV": {"clean": 4.58, "with_it": 4.77}, "largest_move_of_a_slab_atom_Å": 0.35, "poses_and_their_eV_above_it_on_the_structures_mesh": [["O to 2 Al; C to 1 Al (×2)", 0.0], ["O to 2 Al; C to 1 Al (×2)", 0.05], ["O to 1 Al; C to 1 Al and 1 Cu; C to 1 Al", 0.09], ["O to 1 Al; C to 1 Al (×2); C to 1 Al and 1 Cu", 0.14]], "structure_Å": "O1 0.00 0.00 0.74; C2 0.77 -0.79 1.56; C3 0.22 -1.95 2.01; H4 0.78 -2.60 2.69; C5 -1.17 -2.22 1.61; C6 -1.95 -3.03 2.35; F7 -1.57 -3.71 3.43; F8 -3.26 -3.20 2.18; C9 2.16 -0.27 1.79; F10 2.07 0.86 2.61; F11 2.89 -1.20 2.51; Al(s) 0.54 1.35 -0.57; Al(s) -1.55 -1.00 0.07; Al(s) 3.10 0.42 0.00"}, "run_times": ["a search for a fragment's poses with the learned potential PET-MAD (107 atoms): 859 s on 16 vCPUs (AMD EPYC).", "relaxations with a learned potential, and not DFT (107 atoms): 41 s on one shared H100.", "rev-vdW-DF2 relaxation of a slab, 5 runs (96 to 107 atoms): 102 to 171 s each on 16 vCPUs (AMD EPYC, Intel Xeon).", "rev-vdW-DF2 single point on a slab, with a search for lower electronic states, 4 runs (96 to 107 atoms): 22 to 432 s each on 16 vCPUs (AMD EPYC, Intel Xeon).", "r²SCAN+rVV10 single point on a slab, with a search for lower electronic states, 2 runs (96 to 107 atoms): 81 to 272 s each on 16 vCPUs (AMD EPYC, Intel Xeon).", "optB88-vdW single point on a slab, with a search for lower electronic states, 2 runs (96 to 107 atoms): 54 to 64 s each on 16 vCPUs (Intel Xeon).", "RPBE single point on a slab, with a search for lower electronic states, 2 runs (96 to 107 atoms): 20 to 29 s each on 16 vCPUs (AMD EPYC, Intel Xeon).", "rev-vdW-DF2 force constants of an adsorbate by finite differences in the DFT code, 2 runs (107 atoms): 897 to 1,383 s each on 16 vCPUs (AMD EPYC, Intel Xeon)."]}